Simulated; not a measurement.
{"reaction": "SiMe2(OH)2 → SiMe(OH)2 + Me", "what": "Loss of Me from dihydroxydimethylsilane as a radical, in the gas", "ligands": {"Me": "methyl", "OH": "hydroxo"}, "about": "Each species is calculated as one uncharged molecule in vacuum, in its lowest form found, whatever its form in a real solid, liquid or vapour. Molecules are chosen to fill series, and some have never been made.", "series": ["Loss of Me from MMe2(OH)2 as a radical, in the gas", "Loss of X from Si(OH)2X2 as a radical, in the gas", "Loss of Me from SiMe2Z2 as a radical, in the gas", "Loss of Me from SiMeₙ(OH)₄₋ₙ as a radical, in the gas"], "method": {"program": "The DFT code, in Gaussian basis sets, with all electrons and scalar relativity (X2C).", "structures": "Shapes, conformers and spins were searched with the learned potential OrbMol-v2. The lowest few of each spin were then relaxed in PBE0-D3(BJ), which also gave the harmonic vibrations. That used x2c-TZVPPall on C and H, and the energies' basis on other atoms.", "energies": "Single points on those structures, each with a search for lower electronic states, in x2c-TZVPPall (quadruple zeta from K on) with added diffuse functions, and with no counterpoise correction. Open shells are unrestricted, and so is a singlet where that lowers it. Each species has the spin that is lowest in ωB97M-V, which is the main method. ωB97M(2) is a double hybrid.", "CCSD(T)": "On restricted Hartree–Fock orbitals, in x2c-TZVPPall, plus MP2's change on going to x2c-QZVPPall with added diffuse functions. Hf to Hg instead have cc-pwCVTZ-PP and cc-pwCVQZ-PP, with core potentials. The valence is correlated, with any shells just under it, and the rest is frozen. It isn't extrapolated to a complete basis.", "thermal_terms": "An ideal gas at 1 bar, of rigid rotors with PBE0-D3(BJ)'s unscaled harmonic vibrations. The entropy of modes under about 100 cm⁻¹ is damped by Grimme's formula. Only one conformer counts, so entropies and free energies of floppy molecules are rough. All the methods share these terms, and the spin–orbit shift.", "charges_and_bond_orders": "Intrinsic charges and spin populations come from the DFT code's own form of intrinsic atomic orbitals, and bond orders are Wiberg–Mayer indices in similar orbitals.", "spin_orbit_coupling": "Only degenerate radicals' first-order lowering is counted, from their PBE0 orbitals, or for a free atom from the DFT code's built-in PBE atom."}, "check_against_measurements": "On 36 measured main-group bond enthalpies (nearly all to H, halogens or alkyls, and none of them to Ga or In), ωB97M-V is off by a mean of 10 kJ/mol (3.1%), and passes the marks that were set beforehand. Its changes between like molecules are 18% off, and 40 of the 40 clear ones have the right sign. The other methods' mean errors are PBE0-D3(BJ) 4.7% on 39, r²SCAN-D4 5.4% on 39, ωB97M(2) 3.3%, CCSD(T) 3.3% on 38. Cases that the two ωB97M functionals were probably fitted to don't count for those.", "check_of_the_search": "Of 139 random reactions that were searched again, with 2.5 times the effort and other random starts, 0 of 263 species and 2 of 32 saddles came out over 4 kJ/mol lower. The largest fall in a barrier was 41 kJ/mol (13%). The reaction enthalpies moved by a mean of 0.1 kJ/mol (0.04%). That leaves out 1 whose repeat hadn't ended.", "products_less_reactants": {"enthalpy_at_298_K_kJ_per_mol": {"ωB97M-V": 405.9, "PBE0-D3(BJ)": 383.5, "r²SCAN-D4": 366.8, "ωB97M(2)": 404.1, "CCSD(T)": 396.9}, "agreement": "The 5 values agree on its sign. They span 39 kJ/mol, or 10% of ωB97M-V's.", "its_parts_kJ_per_mol": {"ωB97M-V electronic energy": 421.5, "spin–orbit shift": 0.0, "PBE0-D3(BJ) zero-point energy": -21.4, "heating to 298 K": 5.8}, "PBE0-D3(BJ)_entropy_at_298_K_J_per_mol_K": 172, "ωB97M-V_Gibbs_energy_at_1_bar_kJ_per_mol": {"298 K": 355, "500 K": 319, "700 K": 285}, "D3(BJ)_dispersion's_part_of_PBE0's_value_kJ_per_mol": 6.8}, "the_broken_bond_in_PBE0-D3(BJ)": {"ligand": "Me", "distances_Å": {"Si–C": 1.856}, "bond_order": 0.84, "relaxed_force_constant_N_per_m": 303, "ligand's_intrinsic_charge_e": -0.32, "ligand's_Bader_charge_e": -0.7, "electronic_energy_to_part_the_unrelaxed_fragments_kJ_per_mol": 439, "their_relaxation_afterwards_kJ_per_mol": {"the rest": -6, "the ligand": -36}}, "ceilings_on_the_rate": {"method": "A rough ceiling, as no path was searched: the equilibrium constant, times the rate at which the two products would rejoin if every collision of hard spheres 5 Å across did so, and at most kT/h. A barrier to rejoining, a change of spin or the need to line up makes the real rate lower, perhaps by powers of ten. It's the forward rate alone, in the high-pressure limit, so a small molecule at a reactor's pressure can be far slower, and a surface far faster. The rates aren't checked against measurements, and an error of 10 kJ/mol changes one 8-fold at 300 °C. The methods share their entropies, whose error can be tenfold too, and isn't in the spread.", "200 °C": {"log10_of_the_rate_per_s": {"ωB97M-V": -25.8, "PBE0-D3(BJ)": -23.3, "r²SCAN-D4": -21.4, "ωB97M(2)": -25.5, "CCSD(T)": -24.8}, "spread_across_methods_in_powers_of_ten": 4.3, "in_ωB97M-V": {"set_by": "the products' parting", "ΔH_kJ_per_mol": 406, "log10_of_the_prefactor_of_exp(−ΔH/RT)_per_s": 19.1}}, "300 °C": {"log10_of_the_rate_per_s": {"ωB97M-V": -18.0, "PBE0-D3(BJ)": -15.9, "r²SCAN-D4": -14.4, "ωB97M(2)": -17.8, "CCSD(T)": -17.1}, "spread_across_methods_in_powers_of_ten": 3.6, "in_ωB97M-V": {"set_by": "the products' parting", "ΔH_kJ_per_mol": 406, "log10_of_the_prefactor_of_exp(−ΔH/RT)_per_s": 19.0}}, "400 °C": {"log10_of_the_rate_per_s": {"ωB97M-V": -12.5, "PBE0-D3(BJ)": -10.8, "r²SCAN-D4": -9.5, "ωB97M(2)": -12.4, "CCSD(T)": -11.8}, "spread_across_methods_in_powers_of_ten": 3.0, "in_ωB97M-V": {"set_by": "the products' parting", "ΔH_kJ_per_mol": 405, "log10_of_the_prefactor_of_exp(−ΔH/RT)_per_s": 19.0}}}, "species": [{"species": "SiMe2(OH)2", "name": "dihydroxydimethylsilane", "formula": "C2H8O2Si", "spin": "singlet", "starts_relaxed": {"by the learned potential": 32, "by DFT, until clearly higher": 2}, "in_PBE0-D3(BJ)": {"bonds_to_the_centre": [{"ligand": "Me", "count": 2, "distances_Å": {"Si–C": 1.856}, "bond_order": 0.84, "relaxed_force_constant_N_per_m": 303, "ligand's_intrinsic_charge_e": -0.32}, {"ligand": "OH", "count": 2, "distances_Å": {"Si–O": 1.652}, "bond_order": 0.78, "relaxed_force_constant_N_per_m": 448, "ligand's_intrinsic_charge_e": -0.47}], "angles_degrees": {"C–Si–C": [114], "C–Si–O": [104, 112], "O–Si–O": [111]}, "centre's_charge_e": {"intrinsic": 1.56, "Bader": 3.07}, "dipole_moment_D": 0.26, "highest_filled_level_eV": -8.27, "orbital_gap_eV": 7.91, "zero_point_energy_kJ_per_mol": 269.3, "entropy_at_298_K_J_per_mol_K": 358, "strongest_harmonic_infrared_bands_[cm⁻¹,km/mol]": [[371, 124], [749, 116], [901, 322], [932, 169], [3938, 134]], "atoms_Å": "Si 0.000 0.000 0.000; C 0.237 -0.242 1.825; H -0.568 -0.849 2.245; H 1.185 -0.742 2.031; H 0.235 0.717 2.347; C 1.337 1.012 -0.796; H 1.395 2.004 -0.345; H 1.149 1.134 -1.865; H 2.308 0.527 -0.685; O -1.479 0.726 -0.130; H -1.779 0.952 -1.009; O 0.028 -1.435 -0.818; H -0.590 -2.110 -0.539"}}, {"species": "SiMe(OH)2", "name": "dihydroxo(methyl)silicon", "formula": "CH5O2Si", "spin": "doublet", "⟨S²⟩_in_ωB97M-V": 0.751, "starts_relaxed": {"by the learned potential": 32, "by DFT, until clearly higher": 2}, "in_PBE0-D3(BJ)": {"bonds_to_the_centre": [{"ligand": "Me", "count": 1, "distances_Å": {"Si–C": 1.865}, "bond_order": 0.9, "relaxed_force_constant_N_per_m": 273, "ligand's_intrinsic_charge_e": -0.29}, {"ligand": "OH", "count": 1, "distances_Å": {"Si–O": 1.646}, "bond_order": 0.85, "relaxed_force_constant_N_per_m": 457, "ligand's_intrinsic_charge_e": -0.45}, {"ligand": "OH", "count": 1, "distances_Å": {"Si–O": 1.657}, "bond_order": 0.83, "relaxed_force_constant_N_per_m": 430, "ligand's_intrinsic_charge_e": -0.46}], "angles_degrees": {"C–Si–O": [105, 112], "O–Si–O": [107]}, "centre's_charge_e": {"intrinsic": 1.2, "Bader": 2.31}, "centre's_intrinsic_spin_population": 0.75, "dipole_moment_D": 1.32, "highest_filled_level_eV": -5.48, "orbital_gap_eV": 3.73, "zero_point_energy_kJ_per_mol": 169.7, "entropy_at_298_K_J_per_mol_K": 335, "strongest_harmonic_infrared_bands_[cm⁻¹,km/mol]": [[810, 140], [830, 183], [888, 135], [3929, 104], [3940, 106]], "atoms_Å": "Si 0.000 0.000 0.000; C 1.395 -1.055 0.647; H 2.012 -0.452 1.320; H 1.003 -1.910 1.200; H 2.019 -1.423 -0.168; O -0.839 0.475 1.334; H -1.491 1.165 1.214; O 0.543 1.376 -0.747; H 0.660 1.337 -1.696"}}, {"species": "Me", "name": "methyl radical", "formula": "CH3", "smiles": "[CH3]", "spin": "doublet", "⟨S²⟩_in_ωB97M-V": 0.753}], "run_times": ["search over shapes, conformers and spins, with the learned potential OrbMol-v2, 3 runs (4 to 13 atoms): 14 to 35 s each on 4 vCPUs (AMD EPYC).", "PBE0-D3(BJ) relaxations and vibrations, in the DFT code, 3 runs (4 to 13 atoms): 14 to 88 s each on 4 vCPUs (AMD EPYC, Intel Xeon).", "single points in four functionals, with PBE0's charges and bond orders, in the DFT code, 3 runs (4 to 13 atoms): 15 to 77 s each on 4 vCPUs (AMD EPYC).", "CCSD(T) in a triple-zeta basis, and MP2 in a quadruple-zeta one, in the DFT code (13 atoms): 42 s on 16 vCPUs (AMD EPYC).", "CCSD(T) in a triple-zeta basis, and MP2 in a quadruple-zeta one, in the DFT code (9 atoms): 80 s on 8 vCPUs (AMD EPYC).", "CCSD(T) in a triple-zeta basis, and MP2 in a quadruple-zeta one, in the DFT code (4 atoms): 4 s on 4 vCPUs (AMD EPYC).", "PBE0-D3(BJ) single points of the two unrelaxed fragments, in the DFT code (9 atoms): 6 s on 4 vCPUs (AMD EPYC)."]}